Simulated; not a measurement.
{"series": "GaN with 2 X on cation sites and 2 Ge on cation sites, in a cell of 48 formula units, stress-free", "what_changes": "the element X", "about": "These values are gathered from the members' own records, and the series may have further members that aren't given here. A pair of members is compared in the methods that have both. The methods disagree on it if two put it in opposite orders, each by more than any stated margin, and it's otherwise too close to tell if one is within that margin. Signs are counted likewise. A percentage is null where the mean size is within the margin. Agreement between methods doesn't show that they're right.", "quantities": [{"quantity": "the rock salt phase's energy over the wurtzite phase's, in meV per formula unit", "methods_and_checks": ["DFT, from structures that the learned potential PET-MAD proposed. Each semilocal functional has its own relaxations, and any other method is a single point on those of r²SCAN+rVV10. Rock salt's cations are always quasi-random. The nearest checks against measurements follow, for r²SCAN+rVV10. The dopant's share past which rock salt is lower than wurtzite, against where it first appears in films: 33% off on 4 values (mark 25%). This missed our marks. It's 49% against 35 to 40% in AlScN, 37% against 58% in ZnMgO, and 19% against 30% in AlCrN."], "members": [{"member": "Be", "r²SCAN+rVV10": 889.5, "r²SCAN": 940.6, "PBEsol": 851.3, "LDA": 871.2, "HSE06": 947.7}, {"member": "Mg", "r²SCAN+rVV10": 835.0, "r²SCAN": 890.0, "PBEsol": 800.7, "LDA": 817.6, "HSE06": 898.9}, {"member": "Ca", "r²SCAN+rVV10": 811.4, "r²SCAN": 866.5, "PBEsol": 774.1, "LDA": 789.2, "HSE06": 879.5}, {"member": "Sr", "r²SCAN+rVV10": 837.5, "r²SCAN": 891.1, "PBEsol": 793.8, "LDA": 811.6, "HSE06": 904.3}, {"member": "Zn", "r²SCAN+rVV10": 874.8, "r²SCAN": 930.0, "PBEsol": 842.0, "LDA": 861.7, "HSE06": 938.1}], "agreement": {"margin": 2.0, "all methods": {"on_each_member's_sign": {"agree": 5, "disagree": 0}, "on_each_pair's_order": {"agree": 9, "disagree": 1}}, "r²SCAN against r²SCAN+rVV10": {"on_each_member's_sign": {"agree": 5, "disagree": 0}, "on_each_pair's_order": {"agree": 9, "disagree": 0, "too_close_to_tell": 1}, "mean_difference": 54.0, "mean_absolute_difference_as_percent_of_the_mean_size": 6.4, "mean_absolute_difference_in_changes_between_members_as_percent_of_their_mean_size": 4.9}, "PBEsol against r²SCAN+rVV10": {"on_each_member's_sign": {"agree": 5, "disagree": 0}, "on_each_pair's_order": {"agree": 9, "disagree": 1}, "mean_difference": -37.3, "mean_absolute_difference_as_percent_of_the_mean_size": 4.4, "mean_absolute_difference_in_changes_between_members_as_percent_of_their_mean_size": 13.1}, "LDA against r²SCAN+rVV10": {"on_each_member's_sign": {"agree": 5, "disagree": 0}, "on_each_pair's_order": {"agree": 9, "disagree": 1}, "mean_difference": -19.4, "mean_absolute_difference_as_percent_of_the_mean_size": 2.3, "mean_absolute_difference_in_changes_between_members_as_percent_of_their_mean_size": 15.5}, "HSE06 against r²SCAN+rVV10": {"on_each_member's_sign": {"agree": 5, "disagree": 0}, "on_each_pair's_order": {"agree": 10, "disagree": 0}, "mean_difference": 64.1, "mean_absolute_difference_as_percent_of_the_mean_size": 7.5, "mean_absolute_difference_in_changes_between_members_as_percent_of_their_mean_size": 11.9}}}, {"quantity": "the wurtzite phase's gap, in eV", "methods_and_checks": ["DFT, from structures that the learned potential PET-MAD proposed. Each semilocal functional has its own relaxations, and any other method is a single point on those of r²SCAN+rVV10. The gap counts a defect's level. The nearest checks against measurements follow. The HSE06 gap, against AlScN, AlBN, AlYN and ZnMgO films: 12% off on 13 values (mark 10%); the changes are 39% off; 7 of 8 go the right way. This missed our marks."], "members": [{"member": "Be", "r²SCAN+rVV10": 2.34, "r²SCAN": 2.34, "PBEsol": 1.86, "LDA": 2.09, "HSE06": 3.23}, {"member": "Mg", "r²SCAN+rVV10": 2.28, "r²SCAN": 2.28, "PBEsol": 1.8, "LDA": 2.03, "HSE06": 3.18}, {"member": "Ca", "r²SCAN+rVV10": 2.18, "r²SCAN": 2.17, "PBEsol": 1.71, "LDA": 1.94, "HSE06": 3.1}, {"member": "Sr", "r²SCAN+rVV10": 1.91, "r²SCAN": 1.91, "PBEsol": 1.45, "LDA": 1.66, "HSE06": 2.86}, {"member": "Zn", "r²SCAN+rVV10": 2.11, "r²SCAN": 2.1, "PBEsol": 1.64, "LDA": 1.87, "HSE06": 3.03}], "agreement": {"margin": 0.03, "all methods": {"on_each_member's_sign": {"agree": 5, "disagree": 0}, "on_each_pair's_order": {"agree": 10, "disagree": 0}}, "r²SCAN against r²SCAN+rVV10": {"on_each_member's_sign": {"agree": 5, "disagree": 0}, "on_each_pair's_order": {"agree": 10, "disagree": 0}, "mean_difference": -0.004, "mean_absolute_difference_as_percent_of_the_mean_size": 0.2, "mean_absolute_difference_in_changes_between_members_as_percent_of_their_mean_size": 2.9}, "PBEsol against r²SCAN+rVV10": {"on_each_member's_sign": {"agree": 5, "disagree": 0}, "on_each_pair's_order": {"agree": 10, "disagree": 0}, "mean_difference": -0.472, "mean_absolute_difference_as_percent_of_the_mean_size": 21.8, "mean_absolute_difference_in_changes_between_members_as_percent_of_their_mean_size": 4.9}, "LDA against r²SCAN+rVV10": {"on_each_member's_sign": {"agree": 5, "disagree": 0}, "on_each_pair's_order": {"agree": 10, "disagree": 0}, "mean_difference": -0.246, "mean_absolute_difference_as_percent_of_the_mean_size": 11.4, "mean_absolute_difference_in_changes_between_members_as_percent_of_their_mean_size": 2.9}, "HSE06 against r²SCAN+rVV10": {"on_each_member's_sign": {"agree": 5, "disagree": 0}, "on_each_pair's_order": {"agree": 10, "disagree": 0}, "mean_difference": 0.916, "mean_absolute_difference_as_percent_of_the_mean_size": 42.3, "mean_absolute_difference_in_changes_between_members_as_percent_of_their_mean_size": 13.6}}}, {"quantity": "the barrier to uniform reversal by the layered hexagonal structure, in meV per formula unit", "methods_and_checks": ["DFT, from structures that the learned potential PET-MAD proposed. Each semilocal functional has its own relaxations, and any other method is a single point on those of r²SCAN+rVV10. A barrier is its top over the starting state, so it leaves out the larger climb from any lower structure on the way. Barriers have no measured values. The nearest checks against measurements follow, for r²SCAN+rVV10. The steepest slope of a uniform reversal's energy against its polarisation, in stress-free cells, against alloy films' coercive fields: 4.0 times as large on 9 values (mark 50%). This missed our marks. In clamped AlScN it's 6 times. Films switch by nuclei and moving walls. That slope's relative changes, against those of coercive fields: the changes are 39% off; 12 of 14 go the right way. This met our marks."], "members": [{"member": "Be", "r²SCAN+rVV10": 479.9, "r²SCAN": 483.9, "PBEsol": 457.0, "LDA": 475.4, "HSE06": 478.7}, {"member": "Mg", "r²SCAN+rVV10": 469.0, "r²SCAN": 475.3, "PBEsol": 446.3, "LDA": 463.2, "HSE06": 470.7}, {"member": "Ca", "r²SCAN+rVV10": 463.2, "r²SCAN": 470.2, "PBEsol": 438.3, "LDA": 454.0, "HSE06": 467.1}, {"member": "Sr", "r²SCAN+rVV10": 479.8, "r²SCAN": 485.8, "PBEsol": 451.8, "LDA": 469.1, "HSE06": 482.6}, {"member": "Zn", "r²SCAN+rVV10": 480.5, "r²SCAN": 486.0, "PBEsol": 457.1, "LDA": 475.3, "HSE06": 481.0}], "agreement": {"margin": 2.0, "all methods": {"on_each_member's_sign": {"agree": 5, "disagree": 0}, "on_each_pair's_order": {"agree": 7, "disagree": 1, "too_close_to_tell": 2}}, "r²SCAN against r²SCAN+rVV10": {"on_each_member's_sign": {"agree": 5, "disagree": 0}, "on_each_pair's_order": {"agree": 7, "disagree": 0, "too_close_to_tell": 3}, "mean_difference": 5.76, "mean_absolute_difference_as_percent_of_the_mean_size": 1.2, "mean_absolute_difference_in_changes_between_members_as_percent_of_their_mean_size": 14.9}, "PBEsol against r²SCAN+rVV10": {"on_each_member's_sign": {"agree": 5, "disagree": 0}, "on_each_pair's_order": {"agree": 7, "disagree": 0, "too_close_to_tell": 3}, "mean_difference": -24.4, "mean_absolute_difference_as_percent_of_the_mean_size": 5.1, "mean_absolute_difference_in_changes_between_members_as_percent_of_their_mean_size": 27.7}, "LDA against r²SCAN+rVV10": {"on_each_member's_sign": {"agree": 5, "disagree": 0}, "on_each_pair's_order": {"agree": 7, "disagree": 0, "too_close_to_tell": 3}, "mean_difference": -7.08, "mean_absolute_difference_as_percent_of_the_mean_size": 1.5, "mean_absolute_difference_in_changes_between_members_as_percent_of_their_mean_size": 36.0}, "HSE06 against r²SCAN+rVV10": {"on_each_member's_sign": {"agree": 5, "disagree": 0}, "on_each_pair's_order": {"agree": 7, "disagree": 0, "too_close_to_tell": 3}, "mean_difference": 1.54, "mean_absolute_difference_as_percent_of_the_mean_size": 0.4, "mean_absolute_difference_in_changes_between_members_as_percent_of_their_mean_size": 27.5}}}, {"quantity": "the barrier on the lowest free path found, in meV per formula unit", "methods_and_checks": ["DFT, from structures that the learned potential PET-MAD proposed. Each semilocal functional has its own relaxations, and any other method is a single point on those of r²SCAN+rVV10. A barrier is its top over the starting state, so it leaves out the larger climb from any lower structure on the way. On a free path the rows of atoms needn't reverse in step, so its barrier depends on the cell's size. The main method is r²SCAN+rVV10. The other methods have only the saddle that is highest in the main one. Barriers have no measured values. The nearest checks against measurements follow, for r²SCAN+rVV10. The steepest slope of a uniform reversal's energy against its polarisation, in stress-free cells, against alloy films' coercive fields: 4.0 times as large on 9 values (mark 50%). This missed our marks. In clamped AlScN it's 6 times. Films switch by nuclei and moving walls. That slope's relative changes, against those of coercive fields: the changes are 39% off; 12 of 14 go the right way. This met our marks."], "members": [{"member": "Be", "r²SCAN+rVV10": 118.7, "r²SCAN": 112.7, "PBEsol": 110.7, "LDA": 118.3, "HSE06": 109.6}, {"member": "Mg", "r²SCAN+rVV10": 116.5, "r²SCAN": 110.3, "PBEsol": 108.2, "LDA": 115.8, "HSE06": 106.9}, {"member": "Ca", "r²SCAN+rVV10": 111.3, "r²SCAN": 105.2, "PBEsol": 104.3, "LDA": 111.7, "HSE06": 101.7}, {"member": "Sr", "r²SCAN+rVV10": 108.4, "r²SCAN": 102.9, "PBEsol": 101.7, "LDA": 108.6, "HSE06": 99.9}, {"member": "Zn", "r²SCAN+rVV10": 121.3, "r²SCAN": 115.2, "PBEsol": 113.1, "LDA": 120.8, "HSE06": 111.9}], "agreement": {"margin": 2.0, "all methods": {"on_each_member's_sign": {"agree": 5, "disagree": 0}, "on_each_pair's_order": {"agree": 9, "disagree": 0, "too_close_to_tell": 1}}, "r²SCAN against r²SCAN+rVV10": {"on_each_member's_sign": {"agree": 5, "disagree": 0}, "on_each_pair's_order": {"agree": 10, "disagree": 0}, "mean_difference": -5.98, "mean_absolute_difference_as_percent_of_the_mean_size": 5.2, "mean_absolute_difference_in_changes_between_members_as_percent_of_their_mean_size": 4.5}, "PBEsol against r²SCAN+rVV10": {"on_each_member's_sign": {"agree": 5, "disagree": 0}, "on_each_pair's_order": {"agree": 10, "disagree": 0}, "mean_difference": -7.64, "mean_absolute_difference_as_percent_of_the_mean_size": 6.6, "mean_absolute_difference_in_changes_between_members_as_percent_of_their_mean_size": 13.3}, "LDA against r²SCAN+rVV10": {"on_each_member's_sign": {"agree": 5, "disagree": 0}, "on_each_pair's_order": {"agree": 10, "disagree": 0}, "mean_difference": -0.2, "mean_absolute_difference_as_percent_of_the_mean_size": 0.4, "mean_absolute_difference_in_changes_between_members_as_percent_of_their_mean_size": 8.7}, "HSE06 against r²SCAN+rVV10": {"on_each_member's_sign": {"agree": 5, "disagree": 0}, "on_each_pair's_order": {"agree": 9, "disagree": 0, "too_close_to_tell": 1}, "mean_difference": -9.24, "mean_absolute_difference_as_percent_of_the_mean_size": 8.0, "mean_absolute_difference_in_changes_between_members_as_percent_of_their_mean_size": 8.1}}}, {"quantity": "the polarisation that reverses by the layered hexagonal structure, in μC/cm²", "methods_and_checks": ["DFT, from structures that the learned potential PET-MAD proposed. Each semilocal functional has its own relaxations, and any other method is a single point on those of r²SCAN+rVV10. The nearest checks against measurements follow, for r²SCAN+rVV10. The polarisation, against the remanent one of AlScN, AlBN, AlYN, AlGdN, GaScN and ZnMgO films: 7% off on 15 values (mark 10%); the changes are 37% off; 6 of 6 go the right way. This met our marks."], "members": [{"member": "Be", "r²SCAN+rVV10": 135.5, "r²SCAN": 134.8, "PBEsol": 135.1, "LDA": 137.9}, {"member": "Mg", "r²SCAN+rVV10": 133.7, "r²SCAN": 133.1, "PBEsol": 133.3, "LDA": 136.1}, {"member": "Ca", "r²SCAN+rVV10": 132.2, "r²SCAN": 131.6, "PBEsol": 131.8, "LDA": 134.6}, {"member": "Sr", "r²SCAN+rVV10": 131.7, "r²SCAN": 131.0, "PBEsol": 131.2, "LDA": 134.0}, {"member": "Zn", "r²SCAN+rVV10": 134.3, "r²SCAN": 133.6, "PBEsol": 133.9, "LDA": 136.7}], "agreement": {"margin": 0.3, "all methods": {"on_each_member's_sign": {"agree": 5, "disagree": 0}, "on_each_pair's_order": {"agree": 10, "disagree": 0}}, "r²SCAN against r²SCAN+rVV10": {"on_each_member's_sign": {"agree": 5, "disagree": 0}, "on_each_pair's_order": {"agree": 10, "disagree": 0}, "mean_difference": -0.66, "mean_absolute_difference_as_percent_of_the_mean_size": 0.5, "mean_absolute_difference_in_changes_between_members_as_percent_of_their_mean_size": 3.1}, "PBEsol against r²SCAN+rVV10": {"on_each_member's_sign": {"agree": 5, "disagree": 0}, "on_each_pair's_order": {"agree": 10, "disagree": 0}, "mean_difference": -0.42, "mean_absolute_difference_as_percent_of_the_mean_size": 0.3, "mean_absolute_difference_in_changes_between_members_as_percent_of_their_mean_size": 2.1}, "LDA against r²SCAN+rVV10": {"on_each_member's_sign": {"agree": 5, "disagree": 0}, "on_each_pair's_order": {"agree": 10, "disagree": 0}, "mean_difference": 2.38, "mean_absolute_difference_as_percent_of_the_mean_size": 1.8, "mean_absolute_difference_in_changes_between_members_as_percent_of_their_mean_size": 2.1}}}]}